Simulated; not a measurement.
{"fragment": "CC(CF3)O", "formula": "C3OF3", "face": "Rh(100)", "about": "Part of a network of reactions for the thermal atomic layer deposition of Rh on itself. The slab was cut from the crystal at rev-vdW-DF2's lattice (a = 3.811 Å), and is 7.6 Å thick, with its lowest 60% of atoms held. In rev-vdW-DF2 its surface energy is 14% above that of the lowest face that was tried, (111). In rev-vdW-DF2's tests of this slab with Cl, CO and an adatom, a finer k-mesh than the energies' moved an energy of adsorption by up to 0.01 eV (0.6%), a wider cell (where the site was the same) by 0.007 eV (0.4%), and more held layers by 0.02 eV (1.1%), where the percentages are of those energies' mean size.", "method": "Plane-wave PAW DFT. rev-vdW-DF2 made the structures and vibrations, from starts that learned potentials proposed, and r²SCAN+rVV10, optB88-vdW and RPBE are single points on those structures. optB88-vdW is close kin to rev-vdW-DF2, so their agreement shows little, and RPBE has no dispersion, so it binds large fragments too weakly. A star marks what is adsorbed. Each fragment is alone in its cell on a clean face, where a film that grows is crowded and rough. Energies are electronic, with no zero-point energy unless they say so. The slab is Rh80, with its lowest 48 atoms held, in a cell of 1.16 nm² by 25 Å, with a dipole correction. Its k-mesh is 2×2 shifted for structures and 3×3 for energies, which are extrapolated from a Gaussian smearing of 0.2 eV. Each energy had a search for lower electronic states. rev-vdW-DF2's also tested for a magnet, and the other methods have spin only where it found one. Free molecules and solids were relaxed in rev-vdW-DF2 too, in cells and meshes of their own, and each method has one cutoff for them and the slab. Atoms count as bonded within 1.22 times the sum of their covalent radii plus 0.1 Å, and hollows of different stacking aren't told apart. Wavenumbers are with the slab held still, so by the reduced mass the stretch of a bond to one of its atoms is too low, by up to about half where that atom is much the lighter.", "search": "The learned potential PET-MAD relaxed 112 starts, which were made by docking it at random sites. It then tried 96 changes to the lowest. Another learned potential relaxed 144 more starts. DFT relaxed 5 of the proposed structures.", "known_errors": ["Against 9 binding energies of H, O and small molecules on Ru, Rh and Ir, derived from measurements, the mean absolute error was 0.33 eV (29% of the mean size) in rev-vdW-DF2, 0.49 (43%) in r²SCAN+rVV10, 0.33 (29%) in optB88-vdW and 0.29 (25%) in RPBE. In rev-vdW-DF2, all of them were too strong. RPBE's error is mostly that of NH₃ and two alkanes, which it binds too weakly or not at all. In rev-vdW-DF2, 7 differences between them of over 0.2 eV (0.61 on average) were 25% off, and 100% had the right sign. So rev-vdW-DF2 missed our pass mark (0.2 eV and 25%, with differences under 50% off and 85% right in sign). Trends between faces are barely tested. No measured case had a halogen, a precursor or a large ligand, or was on Mo or a compound.", "A random 75 early fragments were searched again, about three times as hard and from another seed. In rev-vdW-DF2 that found a state over 0.1 eV lower (3% of a mean formation energy) in 6 of them, by at most 0.8 eV. The larger ones among them had had about 50 to 65 starts on PET-MAD, where later ones have 112."], "first_starts_that_became_something_else_on_PET-MAD": {"CC(CF2)O* + F*": 3, "cyclo[C(CF3)CO]*": 1, "CC(CF)O* + 2 F*": 1, "CF3CCO*": 1, "others": 1}, "formation_energy_eV": {"reaction": "3 CH4(g) + H2O(g) + 3 HF(g) → CC(CF3)O* + 8.5 H2(g)", "rev-vdW-DF2": 4.97, "r²SCAN+rVV10": 5.19, "optB88-vdW": 4.89, "RPBE": 6.64, "range": "1.75 eV, 32% of their mean size (0.30 eV without RPBE)", "signs": "agree"}, "in_rev-vdW-DF2": {"bonded": "C to 4 Rh; C to 1 Rh; O to 1 Rh", "bonds_to_the_slab_Å": {"C1–Rh(s)": [1.98, 2.04, 2.13, 2.38], "C2–Rh(s)": [2.31], "O3–Rh(s)": [2.1]}, "own_bonds_Å": {"C1–C2": 1.44, "C2–O3": 1.31, "C2–C4": 1.53, "C4–F5": 1.35, "C4–F6": 1.35, "C4–F7": 1.35}, "bader_charge_e": -0.78, "bader_charges_e": {"C1": -0.39, "C2": 0.68, "O3": -0.97, "C4": 1.77, "F5": -0.62, "F6": -0.64, "F7": -0.61}, "work_function_eV": {"clean": 5.37, "with_it": 5.76}, "d_band_centre_of_the_bonded_atoms_when_clean_eV": -1.69, "largest_move_of_a_slab_atom_Å": 0.17, "wavenumbers_cm-1": "32 40 60 107 150 191 241 286 378 438 465 489 575 607 676 792 1079 1097 1112 1248 1272", "poses_and_their_eV_above_it_on_the_structures_mesh": [["C to 4 Rh; C to 1 Rh; O to 1 Rh", 0.0], ["C to 4 Rh", 0.02], ["C to 4 Rh; O to 1 Rh", 0.03]], "structure_Å": "C1 0.00 0.00 0.98; C2 -1.00 -0.06 2.02; O3 -1.81 0.96 2.11; C4 -0.96 -0.99 3.23; F5 -2.19 -1.49 3.51; F6 -0.12 -2.04 3.05; F7 -0.53 -0.31 4.32; Rh(s) -1.57 1.57 0.12; Rh(s) -1.51 -1.21 0.09; Rh(s) 1.14 1.44 0.09; Rh(s) 1.22 -1.27 0.07"}, "run_times": ["a search for a fragment's poses with the learned potential PET-MAD (87 atoms): 838 s on 16 vCPUs (AMD EPYC).", "relaxations with a learned potential, and not DFT (87 atoms): 34 s on one shared H100.", "rev-vdW-DF2 relaxation of a slab, 6 runs (80 to 87 atoms): 67 to 492 s each on 16 vCPUs (AMD EPYC, Intel Xeon).", "rev-vdW-DF2 single point on a slab, with a search for lower electronic states, 4 runs (80 to 87 atoms): 36 to 1,276 s each on 16 vCPUs (AMD EPYC, Intel Xeon).", "r²SCAN+rVV10 single point on a slab, with a search for lower electronic states, 2 runs (80 to 87 atoms): 157 to 351 s each on 16 vCPUs (AMD EPYC, Intel Xeon).", "optB88-vdW single point on a slab, with a search for lower electronic states, 2 runs (80 to 87 atoms): 119 to 129 s each on 16 vCPUs (Intel Xeon).", "RPBE single point on a slab, with a search for lower electronic states, 2 runs (80 to 87 atoms): 58 to 153 s each on 16 vCPUs (AMD EPYC, Intel Xeon).", "rev-vdW-DF2 force constants of an adsorbate by finite differences in the DFT code, 2 runs (87 atoms): 448 to 1,055 s each on 16 vCPUs (AMD EPYC, Intel Xeon)."]}